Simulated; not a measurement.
{"step": "ScI2* → ScI* + I*", "face": "ScSi(010)", "about": "Part of a network of reactions for the thermal atomic layer deposition of ScSi on itself. The slab was cut from the crystal at rev-vdW-DF2's lattice (a = 3.975, b = 9.870, c = 3.658 Å), and is 7.6 Å thick, with its lowest 50% of atoms held and Sc and Si outermost. In rev-vdW-DF2 it had the lowest surface energy of 26 endings of 9 low-index faces that aren't polar, each in its smallest cell, at chemical potentials midway between those of the film's equilibria with its two neighbouring solids. In rev-vdW-DF2's tests of this slab with Cl, CO and an adatom, a finer k-mesh than the energies' moved an energy of adsorption by up to 0.01 eV (0.6%), a wider cell (where the site was the same) by 0.007 eV (0.3%), and more held layers by 0.02 eV (1.1%), where the percentages are of those energies' mean size. Its low work function can bring the program's warning of density in the vacuum, but 7.5 Å more vacuum moved the energies of HN(CH₃)₂, CH₃ and Br by at most 0.001 eV (0.1% of their binding).", "method": "Plane-wave PAW DFT in our DFT code. rev-vdW-DF2 made the structures and vibrations, from starts that learned potentials proposed, and r²SCAN+rVV10, optB88-vdW and RPBE are single points on those structures. optB88-vdW is close kin to rev-vdW-DF2, so their agreement shows little, and RPBE has no dispersion, so it binds large fragments too weakly. A star marks what is adsorbed. Each fragment is alone in its cell on a clean face, where a film that grows is crowded and rough. Energies are electronic, with no zero-point energy unless they say so. The slab is Sc32Si32, with its lowest 32 atoms held, in a cell of 1.16 nm² by 25 Å, with a dipole correction. Its k-mesh is 2×2 shifted for structures and 3×3 for energies, which are extrapolated from a Gaussian smearing of 0.2 eV. Each energy had a search for lower electronic states. rev-vdW-DF2's also tested for a magnet, and the other methods have spin only where it found one. Wavenumbers are with the slab held still, so by the reduced mass the stretch of a bond to one of its atoms is too low, by up to about half where that atom is much the lighter. Reactants and products are each at their lowest found, and apart, from runs that aren't among those timed here. Atoms count as bonded within 1.22 times the sum of their covalent radii plus 0.1 Å, and hollows of different stacking aren't told apart.", "search": "The learned potential PET-MAD began 18 scans and 40 guesses with the bonds half made, and refined the lowest, which it also tried at 24 other places. Another learned potential climbed from 32 copies of the lowest tops. DFT tried 4 of the lowest paths, and a lower one may exist. Moves between sites and conformers are taken to be faster than the step. One calculator jumped between all these structures, which is the likely cause of any warning on its trajectory's energy.", "known_errors": ["Against 15 barriers of small molecules on Ru, Rh, Ir and NiAl, derived from measurements (three are those of functionals that match molecular beams, one of them RPBE), the mean absolute error was 0.41 eV (46% of the mean size) in rev-vdW-DF2, 0.50 (55%) in r²SCAN+rVV10, 0.35 (39%) in optB88-vdW and 0.16 (18%) in RPBE. On average rev-vdW-DF2 put the 7 from the gas 0.56 eV (77%) too low, the 5 splittings on the surface 0.29 eV (31%) too low and the 3 recombinations 0.28 eV (22%) too high. In rev-vdW-DF2, 29 differences between them of over 0.2 eV (0.87 on average) were 58% off, and 86% had the right sign. So rev-vdW-DF2 missed our pass mark (0.2 eV and 25%, with differences under 50% off and 85% right in sign). RPBE met it. Trends between faces are barely tested. No measured case had a halogen, a precursor or a large ligand, or was on Mo or a silicide.", "In all 26 whole reactions that were checked against tabulated enthalpies (of metal halides, carbonyls and RuO₄), all four methods put the way from the gaseous precursor to the film too far uphill, by a mean 1.6 to 1.9 eV a molecule (47% to 57% of the mean size). Their spread doesn't show this error, and how it's shared among the steps is unknown.", "A random 162 steps were searched again on PET-MAD alone, about three times as hard and from another seed. In rev-vdW-DF2 its top was over 0.1 eV lower (about 14% of a typical barrier) in 24, and that much higher in 11. Only 10 of the lower ones were converged saddles that lead to the products, and those were at most 0.5 eV lower.", "As a test of the program alone, VASP made r²SCAN+rVV10 single points on the same structures for 1099 steps of smaller fragments without spin. Its barriers differed from our DFT code's by a mean 0.004 eV (0.6% of their mean size), and by at most 0.03."], "outcome": "The top is a saddle that was converged on DFT's forces, with a negative curvature along its mode. DFT relaxations from its two sides gave the structures before and after it. Those could stop at 0.05 eV/Å, so either may be a shelf and no true minimum.", "top_above_the_reactants_eV": {"rev-vdW-DF2": 0.93, "r²SCAN+rVV10": 1.0, "optB88-vdW": 0.92, "RPBE": 0.92, "range": "0.08 eV, 8% of their mean size (0.08 eV without RPBE)"}, "reaction_energy_eV": {"rev-vdW-DF2": 0.62, "r²SCAN+rVV10": 0.66, "optB88-vdW": 0.62, "RPBE": 0.58, "range": "0.08 eV, 13% of their mean size (0.04 eV without RPBE)", "signs": "agree"}, "rates": {"about": "By transition-state theory, at kT/h over the highest in free energy of the top and the two sides, with no tunnelling, diffusion or count of equivalent paths. Where two fragments meet, a constant is per site, and is to be multiplied by both coverages. The adsorbate's atoms vibrate harmonically on a rigid slab, with imaginary modes and those under 50 cm⁻¹ raised to that, which understates the entropy of what is loosely bound.", "°C": [200, 300, 400], "forward": {"rev-vdW-DF2_zero_point_change_to_the_top_eV": -0.01, "rev-vdW-DF2_prefactor_over_the_top_at_300_°C_per_s": "1.7e+12", "log10_rate_constant_per_s": {"rev-vdW-DF2": [2.4, 4.1, 5.3], "r²SCAN+rVV10": [1.6, 3.5, 4.8], "optB88-vdW": [2.5, 4.2, 5.4], "RPBE": [2.5, 4.2, 5.4], "range": [0.9, 0.7, 0.6], "range_without_RPBE": [0.9, 0.7, 0.6]}}, "backward": {"rev-vdW-DF2_zero_point_change_to_the_top_eV": 0.0, "rev-vdW-DF2_prefactor_over_the_top_at_300_°C_per_s": "1.1e+12", "log10_rate_constant_per_s": {"rev-vdW-DF2": [8.8, 9.4, 9.8], "r²SCAN+rVV10": [8.4, 9.0, 9.5], "optB88-vdW": [9.0, 9.5, 9.9], "RPBE": [8.4, 9.0, 9.5], "range": [0.6, 0.5, 0.4], "range_without_RPBE": [0.6, 0.5, 0.4]}}}, "in_rev-vdW-DF2": {"apart": {"ScI2*": "Sc to 4 Sc and 1 Si; I to 1 Sc (×2)", "ScI*": "Sc to 4 Sc and 1 Si; I to 1 Sc", "I*": "I to 2 Sc"}, "along_the_path": {"before": {"eV_against_the_top_on_the_structures_mesh": -0.9, "parting_Sc1–I2_Å": 2.83, "bonded": "Sc to 4 Sc and 1 Si; I to 1 Sc (×2)"}, "top": {"eV_against_the_top_on_the_structures_mesh": 0.0, "parting_Sc1–I2_Å": 5.64, "bonded": "Sc to 4 Sc and 1 Si; I to 1 Sc (×2)"}, "after": {"eV_against_the_top_on_the_structures_mesh": -0.25, "parting_Sc1–I2_Å": 5.99, "bonded": "Sc to 4 Sc and 1 Si; I to 2 Sc; I to 1 Sc"}}, "at_the_top": {"bonds_to_the_slab_Å": {"Sc1–Si(s)": [2.59], "Sc1–Sc(s)": [3.26, 3.32, 3.41, 3.46], "I2–Sc(s)": [2.76], "I3–Sc(s)": [2.94]}, "own_bonds_Å": {"Sc1–I3": 2.81}, "bader_charge_e": -0.63, "bader_charges_e": {"Sc1": 0.73, "I2": -0.68, "I3": -0.69}, "work_function_eV": {"clean": 2.93, "with_it": 3.95}, "d_band_centre_of_the_bonded_atoms_when_clean_eV": 1.38, "moment_of_the_cell_μB": 0.87, "largest_move_of_a_slab_atom_Å": 0.16, "wavenumbers_cm-1": "10i 21 26 40 66 80 112 178 218", "structure_Å": "Sc1 0.00 0.00 2.11; I2 -2.33 -5.07 2.91; I3 0.16 2.65 3.03; Si(s) 0.13 0.09 -0.47; Sc(s) 0.36 -2.59 0.06; Sc(s) -0.07 2.76 0.11; Sc(s) 2.79 0.05 0.07; Sc(s) -2.54 0.08 0.06; Sc(s) -2.13 -5.29 0.16"}}, "run_times": ["a search for a fragment's poses with the learned potential PET-MAD (67 atoms): 207 s on 16 vCPUs (AMD EPYC).", "a search for a step's saddles with the learned potential PET-MAD (67 atoms): 841 s on 16 vCPUs (AMD EPYC).", "rev-vdW-DF2 search for a saddle and its ends in our DFT code, with the learned potential PET-MAD choosing the steps, 2 runs (67 atoms): 958 to 3,360 s each on 16 vCPUs (Intel Xeon).", "rev-vdW-DF2 relaxation of a slab in our DFT code (64 atoms): 66 s on 16 vCPUs (Intel Xeon).", "rev-vdW-DF2 single point on a slab in our DFT code, with a search for lower electronic states, 3 runs (64 to 67 atoms): 26 to 351 s each on 16 vCPUs (AMD EPYC, Intel Xeon).", "r²SCAN+rVV10 single point on a slab in our DFT code, with a search for lower electronic states, 2 runs (64 to 67 atoms): 99 to 464 s each on 16 vCPUs (AMD EPYC).", "optB88-vdW single point on a slab in our DFT code, with a search for lower electronic states, 2 runs (64 to 67 atoms): 34 to 370 s each on 16 vCPUs (AMD EPYC).", "RPBE single point on a slab in our DFT code, with a search for lower electronic states, 2 runs (64 to 67 atoms): 48 to 383 s each on 16 vCPUs (Intel Xeon).", "searches for saddles and their ends with a learned potential, and not DFT (67 atoms): 15 s on one shared H100.", "rev-vdW-DF2 force constants of an adsorbate by finite differences in our DFT code (67 atoms): 671 s on 16 vCPUs (Intel Xeon)."]}